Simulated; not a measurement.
{"formula": "HfNb2Zn6", "space_group": "R-3m", "property": "plasma frequency and Fermi velocity", "method": {"name": "r²SCAN", "program": "The DFT code and BoltzTraP2 26.3.1", "known_error": "In our tests on 28 metals, its plasma frequencies missed the measured ones by 13% in the median and were mostly too high, most of all in the magnets Fe and FeSn, at 1.7 and 2.6 times the measured."}, "notes": ["BoltzTraP2 interpolated the bands from 462 irreducible k-points. The sums over the Fermi surface are at 300 K, without spin–orbit coupling. The plasma frequency is Drude's, unscreened. All electrons are taken to have one mean free path λ, which isn't calculated. Correlations that make electrons heavier are left out."], "structure": {"cell": {"a": 7.34, "c": 9.041}, "sites": [["Hf", "3a", 0, 0, 0], ["Nb", "6c", 0, 0, 0.3388], ["Zn", "18g", 0.333, 0, 0.5]], "relaxed_in": "r²SCAN", "starting_structure": "a calculated one from the Alexandria database"}, "values": {"plasma_frequency_eV": 2.84, "rms_fermi_velocity_1e5_m_per_s": 3.76, "resistivity_times_mean_free_path_1e-16_ohm_m2": 24.3, "lowest_plasma_frequency_eV": 2.23, "highest_plasma_frequency_eV": 3.78, "resistivity_times_mean_free_path_along_best_axis_1e-16_ohm_m2": 14.9, "resistivity_times_mean_free_path_along_worst_axis_1e-16_ohm_m2": 35.2}, "ground_state": {"method": "r²SCAN", "program": "dft", "energy_above_hull_meV_per_atom": 96, "magnetic_order": "none"}, "notes_on_the_results": {"notes": ["The plasma frequency is 2.23 eV in the ab plane and 3.78 along c, with a root mean square of 2.84. On their own k-mesh, these sums have 0.34 states per eV and atom at the Fermi level.", "The resistivity times λ is 35.2 × 10⁻¹⁶ Ω m² in the ab plane and 14.9 along c, with a harmonic mean of 24.3."]}, "run_times": {"this_property": ["r²SCAN single point with band energies (9 atoms, 500 k-points, bands at 85 k-points): 20 s on 4 vCPUs (Intel Xeon).", "r²SCAN single point with band energies, 4 runs (9 atoms, 500 k-points): from 8 s (bands at 170 k-points) to 17 s (bands at 320 k-points) on 16 vCPUs, summing to 51 s.", "BoltzTraP2, band interpolation and Boltzmann transport, 3 runs (9 atoms, 5 bands): from 3 s (85 irreducible k-points) to 4 s (462 irreducible k-points) on 4 vCPUs (AMD EPYC), summing to 10 s.", "Together these used 16 vCPU-minutes."]}}